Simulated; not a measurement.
{"formula": "NaTe3", "space_group": "P-3c1", "property": "refractive index and optical absorption", "method": {"name": "r²SCAN+rVV10 by independent particles, moved to HSE06's gap, without excitons, local fields, phonons or spin–orbit coupling", "program": "dft", "known_error": "In our tests on 54 crystals with direct gaps over 1.2 eV, it missed the refractive index measured below the gap by 3% on average, while Abbe numbers were about a quarter too high, and absorption near the edge was often only half the measured."}, "notes": ["Coordinates of k are in the reciprocal axes of the conventional cell.", "The remaining notes are on the crystal's structure and ground state.", "Without spin–orbit coupling, a narrow gap in r²SCAN+rVV10 of a compound of Sb, Te, Hg or Tl can be too wide as well as too narrow."], "caution": "The crystal's structure or ground state is in some doubt; see the notes after the results.", "structure": {"cell": {"a": 8.992, "c": 21.925}, "sites": [["Na", "4c", 0, 0, 0.1237], ["Na", "4d", "1/3", "2/3", 0.0408], ["Na", "4d", "1/3", "2/3", 0.2922], ["Te", "12g", 0.0071, 0.4819, 0.3779], ["Te", "12g", 0.1345, 0.3364, 0.2069], ["Te", "12g", 0.16, 0.3299, 0.4593]], "relaxed_in": "r²SCAN+rVV10", "starting_structure": "a calculated one from the Materials Project"}, "values": {"refractive_index_at_long_wavelengths": 5.16, "electronic_permittivity": 26.6, "refractive_index_at_589_nm": 2.33, "refractive_index_at_589_nm_by_polarisation": {"across c": 2.18, "along c": 2.63}, "birefringence_at_long_wavelengths": 0.252, "birefringence_at_589_nm": 0.453, "abbe_number": null, "onset_of_direct_absorption_at_1_per_μm_eV": 0.98, "onset_above_band_gap_eV": 0.04, "onset_of_direct_absorption_at_10_per_μm_eV": 1.05, "direct_absorption_at_589_nm_per_μm": 79, "efficiency_of_an_ideal_solar_cell_0.5_μm_thick_by_direct_absorption_percent": 29.7}, "ground_state": {"method": "r²SCAN+rVV10", "program": "dft", "energy_above_hull_meV_per_atom": 6, "magnetic_order": "none"}, "notes_on_the_results": {"notes": ["Every transition is moved up by 0.27 eV, which makes the least direct gap 0.97 eV, as in HSE06. The band gap in HSE06 is 0.95 eV, and without phonons nothing is absorbed between the two.", "The transition across r²SCAN+rVV10's least direct gap, at a point near k = (0.18, 0, 0.08), is allowed: its Kane energy 2|p|²/m is 1.82 eV, as a mean over polarisations (1.6 across c and 2.3 along c). Another strong transition lies only 0.09 eV higher, and isn't counted.", "Up to 8 eV, the mean ε₂, smoothed by 0.1 eV, has peaks of 59 at 1.4 eV and 8.6 at 6.3 eV.", "Light of 589 nm lies above the direct gap, so the index there is the real part of a complex one, which we haven't tested and which can change fast with the wavelength. The mean index doesn't rise from 656 nm to 486, where it is 2.64 and 1.85, so it has no Abbe number.", "Sunlight (AM1.5G) offers 51.2 mA/cm² above the band gap of 0.95 eV, of which a film 500 nm thick on a mirror, with no reflection at its front, absorbs 49.2. With only the radiative loss of a perfect absorber with that gap, a film's efficiency would be 29.7%.", "The onsets share the error of HSE06's gap. In our tests on 27 semiconductors to which it gave under 1 eV, HSE06 missed the measured gap by 0.2 eV on average.", "The remaining notes are on the crystal's structure and ground state.", "The crystal lies 6 meV per atom above another structure of this formula, one from the Materials Project in space group P-3c1, which starts out like this one and relaxes to a lower minimum.", "The lower structure of this formula is probably the crystal itself, calculated on other k-points, so the energy above the hull may be only their error."]}, "run_times": {"this_property": ["HSE06 single point with band energies (48 atoms, 4 k-points, bands at 2 k-points): 52 s on 32 vCPUs (AMD EPYC).", "r²SCAN+rVV10 single point with independent-particle optics (48 atoms, 36 k-points, 606 bands, k·p interpolation between the k-points): 8.0 min on 16 vCPUs (Intel Xeon).", "r²SCAN+rVV10 single point with independent-particle optics (48 atoms, 36 k-points, 1 k-point for the optics, 77 empty bands): 46 s on 16 vCPUs (AMD EPYC).", "Together these used 2.8 vCPU-hours."]}}